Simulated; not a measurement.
{"formula": "NaLaCdCl6", "space_group": "P-31c", "property": "band gap", "method": {"name": "HSE06, without phonons or spin–orbit coupling, but for the values that name the coupling", "program": "dft"}, "values": {"band_gap_eV": 5.72, "gap_type": "direct", "valence_top_at": "Γ", "conduction_bottom_at": "Γ", "least_direct_gap_eV": 5.72, "band_gap_with_spin_orbit_eV": 5.69}, "structure": {"cell": {"a": 6.889, "c": 12.048}, "sites": [["Na", "2b", 0, 0, 0], ["La", "2c", "1/3", "2/3", 0.25], ["Cd", "2d", "2/3", "1/3", 0.25], ["Cl", "12i", 0.0185, 0.353, 0.6253]], "relaxed_in": "r²SCAN+rVV10", "starting_structure": "a calculated one from the Alexandria database"}, "ground_state": {"method": "r²SCAN+rVV10", "program": "dft", "energy_above_hull_meV_per_atom": 74, "band_gap_eV": 4.88, "magnetic_order": "none"}, "notes_on_the_results": {"notes": ["The gap with spin–orbit coupling is HSE06's, less the 0.03 eV that the coupling takes from the gap in r²SCAN on this structure."], "on_the_method": {"known_error": "In our tests on ten ionic halides to which it gave 4 to 6 eV, HSE06 was 1.1 to 2.6 eV narrower than the measured band gap."}}, "run_times": {"this_property": ["HSE06 single point with band energies (18 atoms, 12 k-points, bands at 3 k-points): 29 s on 16 vCPUs (AMD EPYC).", "r²SCAN single point, 2 runs (18 atoms): 17 s (32 k-points) and 27 s (75 k-points) on 4 vCPUs (Intel Xeon).", "r²SCAN single point with band energies (18 atoms, 32 k-points, bands at 24 k-points): 10 s on 16 vCPUs (Intel Xeon).", "r²SCAN single point with band energies (18 atoms, 32 k-points, bands at 4 k-points): 17 s on 4 vCPUs (Intel Xeon).", "r²SCAN+SOC single point with band energies (18 atoms, 32 k-points, with a search for the band edges over many further k-points): 28 s on 16 vCPUs (Intel Xeon).", "Together these used 22 vCPU-minutes.", "Of these, the runs added for a study of the band edges with spin–orbit coupling (methods run: r²SCAN, r²SCAN+SOC) used 14 vCPU-minutes.", "A calculation may also rest on runs that weren't added for it."]}}